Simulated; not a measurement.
{"formula": "CuInSe2", "space_group": "P3m1", "property": "orbital make-up of the electronic states", "method": {"name": "r²SCAN+rVV10, with Löwdin's projections of the states", "program": "our DFT code", "known_error": "In our tests on 61 crystals, our DFT code and VASP agreed within 0.05 eV on a centre and 1 point on a share nine times in ten, but another choice of orbitals often changes a share by 10 to 60% of itself, and typically moves a centre by 0.1 eV, or by 0.3 for an early metal's d and 0.7 for a metal's p."}, "notes": ["Our DFT code projects the states on free atoms' orbitals, made orthogonal by Löwdin's method, and our own script averages over energy, so counts and shares are approximate.", "A shell's centre is the mean energy of the middle 80% of its filled states, over all its element's atoms, and its marks are the means around their 10% and 90% points. Its count includes its share of the bonds, so a formally empty shell has one too.", "Energies are from the Fermi level, and states are counted down to −12 eV, or −17 for In 5s, In 5p and Se 4p. A shell may have gaps between its marks, so its centre is a mean and needn't be a level. Weight in a distant band can pull a mark far out, and the centre too.", "Densities of states are of both spins, and are converged to about 5%, except beside narrow peaks and in dips. Those at the Fermi level are averaged over about 0.1 eV, so beside a steep edge they take in its tail.", "The rest of the states lies in shells that aren't named, such as most elements' outer s, or in no orbital, as between the atoms. Most metals' empty p shells aren't projected on, so their neighbours' counts and shares take in part of that weight.", "These states are calculated without spin–orbit coupling, which would split In 5p and Se 4p.", "The remaining notes are on the crystal's structure and ground state.", "r²SCAN+rVV10 puts Cu's and Ag's filled d levels too high, so such a compound's gap is typically 0.6 to 1.1 eV too narrow, and can close."], "structure": {"cell": {"a": 4.074, "c": 6.74}, "sites": [["Cu", "1a", 0, 0, 0], ["In", "1b", "1/3", "2/3", 0.4433], ["Se", "1a", 0, 0, 0.6289], ["Se", "1b", "1/3", "2/3", 0.0683]], "relaxed_in": "r²SCAN+rVV10", "starting_structure": "a calculated one from the Alexandria database"}, "values": {"filled_shells": {"Cu 3d": {"electrons_per_atom": 9.8, "centre_eV": -2.27, "lower_mark_eV": -4.1, "upper_mark_eV": -1.3}, "In 5s": {"electrons_per_atom": 1.1, "centre_eV": -7.28, "lower_mark_eV": -12.9, "upper_mark_eV": -3.4}, "In 5p": {"electrons_per_atom": 1.6, "centre_eV": null, "lower_mark_eV": null, "upper_mark_eV": -2.5}, "Se 4p": {"electrons_per_atom": 4.6, "centre_eV": -4.33, "lower_mark_eV": -6.6, "upper_mark_eV": -1.7}}, "states_at_the_fermi_level_per_eV_per_atom": 0.11, "mean_states_per_eV_per_atom_in_ranges_from_the_fermi_level": {"−1.5 to 0 eV": 0.43, "−0.3 to 0 eV": 0.14, "0 to 0.3 eV": 0.049, "0 to 1.5 eV": 0.32}, "shares_at_the_fermi_level_percent": {"Se 4p": 49, "Cu 3d": 38, "In 5s": 7, "In 5p": 3, "the rest": 4}, "states_at_the_fermi_level_per_eV_per_atom_of_its_element": {"Cu 3d": 0.16, "In 5s": 0.029, "In 5p": 0.011, "Se 4p": 0.1}}, "ground_state": {"method": "r²SCAN+rVV10", "program": "our DFT code", "energy_above_hull_meV_per_atom": 67, "magnetic_order": "none"}, "notes_on_the_results": {"notes": ["Part of In 5p lies far down, among the s bands, which pull its lower mark down to −14.6 eV, and can pull its centre too, which comes out at −6.74 eV, so neither is given as a value.", "Within 1.5 eV of the Fermi level the density of states, per eV and atom and averaged over about 0.1 eV, is highest (1.54) at the lower end of that range. Within 1.5 eV of the Fermi level it is lowest (0.044) at +0.20 eV.", "The remaining notes are on the crystal's structure and ground state.", "The crystal lies 67 meV per atom above another structure of this formula, a measured one (COD 1563481) in space group I-42d."]}, "run_times": {"this_property": ["Our DFT code, r²SCAN+rVV10 single point with density of states (4 atoms, 600 k-points, 3,610-point k-mesh for the density of states): 15 s on 16 vCPUs (AMD EPYC)."]}}